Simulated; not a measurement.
{"formula": "CuMgScSe3", "space_group": "P2_1/m", "property": "Bader charges", "method": {"name": "r²SCAN, with Bader's analysis of the density", "program": "our DFT code", "known_error": "In our tests on over 100 crystals, our DFT code's and VASP's mean charges of an element differed by 0.01 e in the median, and by about 0.3 e at most, in perchlorates, where our DFT code's match a calculation with all the electrons."}, "notes": ["Sites are numbered by element in the order of the structure's list, and are given only where an element's atoms differ by 0.05 e or more.", "A Bader charge is not an oxidation state: in a salt it's usually smaller, and in an alloy it also counts how the atoms share the space.", "Our own script averages the atoms' charges, and gives any maximum of the density on a bond between two like atoms of a non-metal or metalloid to those atoms.", "The remaining notes are on the crystal's structure and ground state.", "r²SCAN puts Cu's and Ag's filled d levels too high, so such a compound's gap is typically 0.6 to 1.1 eV too narrow, and can close."], "values": {"mean_charges_e": {"Cu": 0.24, "Mg": 1.7, "Sc": 1.78, "Se": -1.24}, "charges_of_unlike_sites_e": {"Se1": -1.24, "Se2": -1.39, "Se3": -1.1}, "mean_basin_volumes_Å3": {"Cu": 13.0, "Mg": 6.6, "Sc": 10.7, "Se": 30.7}}, "structure": {"cell": {"a": 7.429, "b": 3.751, "c": 8.994, "beta": 102.03}, "sites": [["Cu", "2e", 0.0839, 0.25, 0.0802], ["Mg", "2e", 0.2103, 0.25, 0.7779], ["Sc", "2e", 0.6796, 0.25, 0.6749], ["Se", "2e", 0.0693, 0.25, 0.3443], ["Se", "2e", 0.5909, 0.25, 0.3542], ["Se", "2e", 0.7295, 0.25, 0.9814]], "relaxed_in": "r²SCAN", "starting_structure": "a calculated one from the Open Quantum Materials Database"}, "ground_state": {"method": "r²SCAN", "program": "our DFT code", "energy_above_hull_meV_per_atom": 79, "magnetic_order": "none"}, "run_times": {"this_property": ["Our DFT code, r²SCAN single point with Bader charges (12 atoms, 150 k-points): 36 s on 4 vCPUs (AMD EPYC)."]}}